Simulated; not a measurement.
{"formula": "Ag4ZnIn7", "space_group": "P-3m1", "property": "electric field gradients and quadrupole couplings", "method": {"name": "r²SCAN", "program": "dft", "known_error": "In our tests on 74 crystals, 83 quadrupole couplings of various elements lay typically 10% from the measured ones, and within 25% four times in five, though small ones can be far off."}, "notes": ["The gradients are for atoms at rest. Vzz is the tensor's principal value of largest size. A coupling is the size of eQVzz/h, for the isotope's tabulated quadrupole moment Q (Stone, IAEA, INDC(NDS)-0833, 2021). A site's number counts its element's sites in the structure's order.", "Spin–orbit coupling is left out, which can move the gradients at and beside In. In our tests it moved some heavy elements' by next to nothing, and Bi's in Bi₂Se₃ by over half."], "caution": "Some of these results are doubtful; see the notes after them.", "structure": {"cell": {"a": 3.321, "c": 27.072}, "sites": [["Ag", "2d", "1/3", "2/3", 0.161], ["Ag", "2d", "1/3", "2/3", 0.4177], ["Zn", "1a", 0, 0, 0], ["In", "1b", 0, 0, 0.5], ["In", "2c", 0, 0, 0.2422], ["In", "2d", "1/3", "2/3", 0.6638], ["In", "2d", "1/3", "2/3", 0.9206]], "relaxed_in": "r²SCAN", "starting_structure": "a guess, made by putting other elements into a known structure and scaling its cell"}, "values": {"sites": {"Ag1": {"Vzz_1e21_V_per_m2": -3.69, "asymmetry": 0.0}, "Ag2": {"Vzz_1e21_V_per_m2": -3.77, "asymmetry": 0.0}, "Zn": {"Vzz_1e21_V_per_m2": -4.18, "asymmetry": 0.0, "isotope": "67Zn", "quadrupole_coupling_size_MHz": 12.3, "highest_NQR_line_MHz": 3.7}, "In1": {"Vzz_1e21_V_per_m2": -10.5, "asymmetry": 0.0, "Vzz_axis": "along c", "isotope": "115In", "quadrupole_coupling_size_MHz": 197, "highest_NQR_line_MHz": 32.8}, "In2": {"Vzz_1e21_V_per_m2": -7.23, "asymmetry": 0.0, "Vzz_axis": "along c", "isotope": "115In", "quadrupole_coupling_size_MHz": 135, "highest_NQR_line_MHz": 22.5}, "In3": {"Vzz_1e21_V_per_m2": -6.93, "asymmetry": 0.0, "Vzz_axis": "along c", "isotope": "115In", "quadrupole_coupling_size_MHz": 129, "highest_NQR_line_MHz": 21.5}, "In4": {"Vzz_1e21_V_per_m2": -10.8, "asymmetry": 0.0, "Vzz_axis": "along c", "isotope": "115In", "quadrupole_coupling_size_MHz": 201, "highest_NQR_line_MHz": 33.6}}}, "ground_state": {"method": "r²SCAN", "program": "dft", "energy_above_hull_meV_per_atom": 82, "magnetic_order": "none"}, "notes_on_the_results": {"notes": ["By Löwdin's projections, In1's p orbital along the axis of Vzz holds 0.94 electrons, and the two across it 0.65 each on average; In2's p orbital along the axis of Vzz holds 0.78 electrons, and the two across it 0.62 each on average; In4's p orbital along the axis of Vzz holds 1.02 electrons, and the two across it 0.68 each on average. These counts move charge from anions to cations, so they compare only between sites with like neighbours, and to about 0.03 electron. In our tests such counts followed large changes of a gradient, but not always those of about 10%.", "At Ag1, Ag2 and Zn, a coarser mesh of k-points may change the gradient by up to a quarter, or by 0.04 × 10²¹ V/m² where it is small."]}, "run_times": {"this_property": ["r²SCAN single point with electric field gradients (12 atoms, 900 k-points): 21 s on 16 vCPUs (AMD EPYC).", "r²SCAN single point with electric field gradients (12 atoms, 441 k-points): 42 s on 4 vCPUs (AMD EPYC).", "r²SCAN single point (12 atoms, 441 k-points): 54 s on 4 vCPUs (AMD EPYC).", "Together these used 12 vCPU-minutes."]}}